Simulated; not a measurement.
{"material": "amorphous Si₂Ta₂O₉ on monolayer MoTe₂", "family": "amorphous insulators on monolayer channels", "design": {"channel": "MoTe2", "host": "Si", "guest": "Ta", "share": 0.5, "nitrogen": 0}, "what": "one periodic stack of amorphous Si₂Ta₂O₉ and monolayer MoTe₂, with two interfaces", "formula": "Mo12Ta22H8O103Si22Te24", "method": "A stack is periodic, with one perfect trigonal prismatic sheet of 12 formula units between the two faces of a film of the insulator. The film was melted and quenched alone by the learned potential PET-MAD, with every mass set to 25 u, and four hydrogens on each face, which extra anions balance (two H₂O in an oxide). Restraints kept it within 21 Å, the anions apart, and each hydrogen on an anion near its face. That potential, with D3's dispersion, laid the sheet on the film and set the stack's height. Then r²SCAN+rVV10 relaxed its atoms for up to about eight steps at Γ, and r²SCAN at one other k-point lined up the sheet and the film's middle by the potentials at their atoms. The insulator's edges are medians over 6 cells of the glass alone, which PET-MAD quenched and r²SCAN relaxed. They are from PBE0 with 1/ε∞ of exact exchange, in one snapshot of PET-MAD's zero-point and 300 K vibrations. The sheet is cut from the 2H crystal, as r²SCAN+rVV10 relaxes that. Its edges are the free sheet's in HSE06, each moved as spin–orbit coupling moves r²SCAN's. The code is our DFT code, but for the crystal, the spin–orbit shifts and the glass's ε∞, which are VASP's.", "check_against_measurements": {"summary": "This method failed its check, against 20 barriers for holes by photoemission on MoS₂ and WS₂ of one or more layers. A change of insulator was 1.31 eV off (root mean square), where 0.5 was allowed and predicting no change gives 1.28. The values were 1.0 eV off, and the worst, one each of TiO₂ and ZnO, 2.5 eV. Three changes of channel on silica were 0.95 eV off, against 0.57. Six conduction edges by internal photoemission were from 0.4 eV too low to 1.4 eV too high. These figures are from before hydrogen was tethered to the anions in the melt. The channel's gap, which the barrier for electrons subtracts, is unchecked, as are the density, the permittivity and the bonds.", "properties": {}}, "caveats": ["The barriers rest on the dipoles of the film's faces, which the potential and the assumed amount of hydrogen set, and the standard errors leave that out. The potential feels no long-range field, and nothing keeps a film unpolarised. So a stack's barriers are for the film's middle, between faces whose own can differ by 2 eV. An insulator that is grown on a sheet may meet it quite differently, and its screening of the sheet's gap isn't included.", "A stack has a gap if r²SCAN gives it over 0.3 eV at its one k-point. The others are averaged in, and the mean is unsound if they are the majority.", "By our own rule, a cell is partly crystallised if its cations' strongest Bragg peak is over half a perfect crystal's. Glassy ones have 0.15 to 0.4 of it, and some lie between.", "The hybrid's gaps of these glasses can miss those of real films by about 2 eV either way. Silica's is 9.9 eV against a measured 8.9 (Afanas'ev and Stesmans, 2000).", "The quick quench leaves defects in some films, such as molecules of water, or silicon with under four anions."], "against_photoemission": "This very pair wasn't compared. In the check's SiO₂ on multilayer MoTe₂, the insulator's conduction edge over the channel's valence edge is 0.28 eV below one group's measured value. This design may miss by another amount.", "this_stack": {"electron_barrier_ev": 0.903, "hole_barrier_ev": 4.481, "r2scan_gap_at_one_k_point_ev": 1.201}, "mean_of_all_stacks": {"electron_barrier_ev": 0.762, "hole_barrier_ev": 4.623, "percent_with_a_gap": 93.75}, "partly_crystallised": false, "strongest_bragg_peak_of_the_cations": 0.177, "closest_pair_across_without_hydrogen": {"atoms": "Te–O", "angstrom": 3.16}, "hydrogens_on_no_anion": 0, "quench_ps": 13.8, "structure_from_learned_potential": {"lattice_angstrom": [[12.271, 0.0, 0.0], [-6.135, 10.627, 0.0], [0.0, 0.0, 28.379]], "sites_fractional": [["Mo", 0.1893, 0.6698, 0.0694], ["Te", 0.8566, 0.337, 0.0059], ["Te", 0.8568, 0.3375, 0.1326], ["Mo", 0.3567, 0.0034, 0.0693], ["Te", 0.0236, 0.6701, 0.0058], ["Te", 0.0226, 0.6701, 0.1326], ["Mo", 0.1927, 0.171, 0.0682], ["Te", 0.8572, 0.837, 0.0059], ["Te", 0.8576, 0.8375, 0.1331], ["Mo", 0.3564, 0.5043, 0.0691], ["Te", 0.0238, 0.1704, 0.0058], ["Te", 0.0274, 0.171, 0.131], ["Mo", 0.5233, 0.8367, 0.0693], ["Te", 0.1894, 0.5038, 0.0058], ["Te", 0.1897, 0.5035, 0.1327], ["Mo", 0.524, 0.3393, 0.0697], ["Te", 0.1907, 0.0026, 0.0054], ["Te", 0.1908, 0.0043, 0.1324], ["Mo", 0.6914, 0.6713, 0.0697], ["Te", 0.3581, 0.3395, 0.0053], ["Te", 0.3563, 0.3375, 0.1325], ["Mo", 0.8577, 0.0034, 0.0694], ["Te", 0.5247, 0.6704, 0.0062], ["Te", 0.5237, 0.6704, 0.1325], ["Mo", 0.69, 0.1708, 0.0695], ["Te", 0.3559, 0.8355, 0.006], ["Te", 0.3566, 0.8369, 0.1324], ["Mo", 0.8569, 0.5041, 0.0692], ["Te", 0.523, 0.1729, 0.0072], ["Te", 0.5234, 0.171, 0.1328], ["Mo", 0.0238, 0.8371, 0.0692], ["Te", 0.6904, 0.5046, 0.0062], ["Te", 0.6914, 0.5044, 0.1329], ["Mo", 0.0236, 0.3376, 0.0691], ["Te", 0.6914, 0.0038, 0.0066], ["Te", 0.69, 0.0031, 0.1323], ["O", 0.1066, 0.7141, 0.8714], ["O", 0.9957, 0.0713, 0.658], ["O", 0.6603, 0.0051, 0.7294], ["Si", 0.9953, 0.8847, 0.492], ["O", 0.743, 0.3877, 0.247], ["Si", 0.6021, 0.6483, 0.2749], ["O", 0.5698, 0.5414, 0.7729], ["O", 0.1155, 0.9856, 0.6217], ["O", 0.612, 0.3414, 0.4727], ["O", 0.3672, 0.4583, 0.7249], ["Ta", 0.2868, 0.8738, 0.7134], ["O", 0.7686, 0.8997, 0.7882], ["O", 0.3929, 0.315, 0.5353], ["O", 0.0566, 0.2868, 0.3679], ["Si", 0.3002, 0.88, 0.263], ["O", 0.6391, 0.6181, 0.6487], ["O", 0.7338, 0.8734, 0.3888], ["Ta", 0.7066, 0.6134, 0.8183], ["O", 0.3645, 0.4551, 0.8217], ["O", 0.8912, 0.7314, 0.8477], ["O", 0.4945, 0.6789, 0.2562], ["Ta", 0.6992, 0.4754, 0.2822], ["Si", 0.7326, 0.951, 0.5872], ["Ta", 0.749, 0.0442, 0.7866], ["O", 0.2202, 0.7062, 0.6935], ["Si", 0.231, 0.8734, 0.3686], ["O", 0.6487, 0.9415, 0.6341], ["O", 0.7315, 0.8323, 0.698], ["Ta", 0.296, 0.7369, 0.4607], ["O", 0.0445, 0.1506, 0.2902], ["Si", 0.9386, 0.4545, 0.5548], ["O", 0.9521, 0.7375, 0.4984], ["O", 0.5518, 0.567, 0.3226], ["Ta", 0.717, 0.9104, 0.3264], ["O", 0.433, 0.9061, 0.668], ["O", 0.9051, 0.4996, 0.506], ["O", 0.8705, 0.5725, 0.4275], ["O", 0.5301, 0.0255, 0.918], ["Si", 0.4373, 0.7463, 0.2897], ["O", 0.1617, 0.5366, 0.2872], ["O", 0.2725, 0.2484, 0.3305], ["O", 0.5995, 0.3233, 0.565], ["Ta", 0.3956, 0.1709, 0.7297], ["Si", 0.8712, 0.8801, 0.3993], ["O", 0.8815, 0.7623, 0.6668], ["O", 0.8919, 0.1809, 0.7809], ["O", 0.362, 0.1452, 0.4644], ["O", 0.3673, 0.0966, 0.5671], ["O", 0.4026, 0.2912, 0.7743], ["O", 0.8841, 0.1418, 0.222], ["O", 0.4242, 0.8361, 0.7484], ["O", 0.963, 0.0002, 0.3659], ["O", 0.5538, 0.1066, 0.5144], ["Ta", 0.671, 0.463, 0.4241], ["O", 0.4809, 0.6881, 0.6776], ["Si", 0.5385, 0.9511, 0.8725], ["O", 0.3474, 0.044, 0.6745], ["Ta", 0.908, 0.6528, 0.7133], ["O", 0.2403, 0.0013, 0.3879], ["Si", 0.232, 0.069, 0.4363], ["O", 0.8654, 0.7579, 0.3764], ["O", 0.3721, 0.6542, 0.4317], ["O", 0.9951, 0.9551, 0.5397], ["O", 0.1357, 0.9561, 0.4705], ["O", 0.121, 0.8617, 0.7091], ["Ta", 0.107, 0.1709, 0.357], ["Ta", 0.1411, 0.669, 0.6312], ["O", 0.1784, 0.5305, 0.3818], ["O", 0.4218, 0.9093, 0.8379], ["O", 0.5812, 0.1418, 0.6168], ["Ta", 0.0325, 0.0677, 0.5919], ["Si", 0.4223, 0.4322, 0.7736], ["Si", 0.9669, 0.6255, 0.4737], ["O", 0.162, 0.8056, 0.2386], ["O", 0.1716, 0.2253, 0.5793], ["O", 0.3719, 0.4292, 0.6173], ["O", 0.2237, 0.792, 0.7832], ["O", 0.8747, 0.0663, 0.5813], ["O", 0.8114, 0.0763, 0.3096], ["O", 0.8169, 0.331, 0.5768], ["O", 0.3606, 0.5514, 0.9133], ["O", 0.9783, 0.6522, 0.7714], ["O", 0.5167, 0.3931, 0.6831], ["Si", 0.3546, 0.7974, 0.7993], ["O", 0.39, 0.0104, 0.2347], ["Ta", 0.0702, 0.7724, 0.8219], ["O", 0.8103, 0.7217, 0.7605], ["O", 0.1717, 0.1535, 0.417], ["Ta", 0.4364, 0.3885, 0.3433], ["O", 0.6431, 0.5813, 0.4413], ["Si", 0.3084, 0.3512, 0.5666], ["O", 0.5228, 0.3525, 0.2946], ["O", 0.0511, 0.4223, 0.546], ["Ta", 0.0529, 0.4345, 0.3365], ["O", 0.1372, 0.9484, 0.8254], ["O", 0.2205, 0.5814, 0.6065], ["Si", 0.7537, 0.7614, 0.6503], ["O", 0.9497, 0.4951, 0.3515], ["Si", 0.6787, 0.2879, 0.5999], ["O", 0.4403, 0.91, 0.5727], ["O", 0.7144, 0.3736, 0.6469], ["O", 0.9541, 0.3112, 0.2887], ["O", 0.5591, 0.8798, 0.3096], ["O", 0.0055, 0.5823, 0.5867], ["O", 0.5743, 0.2479, 0.7209], ["O", 0.606, 0.6466, 0.8615], ["Si", 0.2007, 0.5219, 0.5526], ["O", 0.7532, 0.5031, 0.7196], ["O", 0.3508, 0.6763, 0.8219], ["O", 0.5292, 0.8165, 0.8898], ["O", 0.2314, 0.1491, 0.7092], ["O", 0.0873, 0.7613, 0.3594], ["O", 0.7574, 0.8322, 0.6016], ["Ta", 0.4041, 0.0132, 0.6111], ["O", 0.9024, 0.8986, 0.4542], ["Ta", 0.484, 0.2251, 0.5152], ["Si", 0.3274, 0.5791, 0.3822], ["O", 0.3014, 0.8275, 0.4041], ["O", 0.7045, 0.4795, 0.8378], ["O", 0.2544, 0.6404, 0.5176], ["O", 0.6526, 0.578, 0.2412], ["O", 0.9684, 0.953, 0.737], ["Si", 0.8233, 0.8551, 0.7449], ["Ta", 0.4308, 0.6041, 0.8587], ["O", 0.2275, 0.838, 0.6175], ["Ta", 0.4665, 0.5201, 0.6688], ["Si", 0.6424, 0.3816, 0.6923], ["O", 0.9917, 0.6046, 0.6736], ["O", 0.1128, 0.6797, 0.4599], ["Si", 0.9317, 0.1742, 0.2763], ["O", 0.7298, 0.486, 0.3545], ["Ta", 0.9125, 0.6379, 0.3555], ["O", 0.5051, 0.3521, 0.3929], ["Si", 0.5306, 0.9674, 0.5269], ["Ta", 0.0922, 0.0046, 0.687], ["O", 0.301, 0.9119, 0.3178], ["O", 0.6526, 0.9508, 0.541], ["O", 0.3531, 0.4652, 0.3773], ["O", 0.3548, 0.7838, 0.2572], ["O", 0.6687, 0.0409, 0.8452], ["O", 0.3846, 0.6739, 0.338], ["O", 0.8721, 0.6326, 0.2924], ["O", 0.3569, 0.0286, 0.762], ["Ta", 0.5534, 0.8663, 0.688], ["O", 0.7232, 0.7916, 0.2877], ["O", 0.2765, 0.4496, 0.5414], ["O", 0.4436, 0.8739, 0.4846], ["H", 0.8545, 0.1967, 0.2108], ["H", 0.0979, 0.8239, 0.2484], ["H", 0.1315, 0.5186, 0.2553], ["H", 0.4372, 0.085, 0.2534], ["H", 0.5745, 0.8203, 0.9182], ["H", 0.8912, 0.706, 0.88], ["H", 0.5789, 0.1158, 0.9158], ["H", 0.2194, 0.0183, 0.8317]]}, "structure_after_r2scan": {"lattice_angstrom": [[12.271, 0.0, 0.0], [-6.135, 10.627, 0.0], [0.0, 0.0, 28.379]], "sites_fractional": [["Mo", 0.1916, 0.6882, 0.0691], ["Te", 0.8587, 0.3557, 0.0043], ["Te", 0.8586, 0.355, 0.1327], ["Mo", 0.3564, 0.0197, 0.0683], ["Te", 0.024, 0.6884, 0.0059], ["Te", 0.0224, 0.6876, 0.1314], ["Mo", 0.1967, 0.1903, 0.0676], ["Te", 0.8594, 0.8566, 0.0049], ["Te", 0.8595, 0.856, 0.1332], ["Mo", 0.3559, 0.5203, 0.0682], ["Te", 0.0261, 0.1892, 0.0056], ["Te", 0.0303, 0.1913, 0.1303], ["Mo", 0.523, 0.8568, 0.0687], ["Te", 0.1906, 0.5229, 0.0049], ["Te", 0.191, 0.5217, 0.1324], ["Mo", 0.5251, 0.3601, 0.0683], ["Te", 0.1919, 0.0213, 0.0044], ["Te", 0.1927, 0.0231, 0.132], ["Mo", 0.696, 0.6903, 0.0688], ["Te", 0.3594, 0.3577, 0.0039], ["Te", 0.359, 0.3566, 0.1322], ["Mo", 0.8593, 0.0209, 0.0692], ["Te", 0.527, 0.6902, 0.0067], ["Te", 0.5254, 0.6889, 0.1311], ["Mo", 0.6942, 0.1911, 0.0683], ["Te", 0.3549, 0.8523, 0.0052], ["Te", 0.357, 0.8554, 0.1324], ["Mo", 0.8556, 0.5188, 0.0684], ["Te", 0.525, 0.1915, 0.0066], ["Te", 0.5247, 0.1904, 0.131], ["Mo", 0.0246, 0.8576, 0.0686], ["Te", 0.6927, 0.5239, 0.0045], ["Te", 0.6924, 0.5221, 0.1322], ["Mo", 0.0246, 0.3575, 0.0683], ["Te", 0.694, 0.0222, 0.0062], ["Te", 0.6904, 0.0227, 0.1312], ["O", 0.1125, 0.7182, 0.8708], ["O", 0.9929, 0.0588, 0.6575], ["O", 0.6594, 0.9982, 0.7323], ["Si", 0.9933, 0.8713, 0.4953], ["O", 0.7398, 0.3911, 0.2489], ["Si", 0.6135, 0.6632, 0.2783], ["O", 0.574, 0.5436, 0.7696], ["O", 0.1258, 0.9873, 0.6226], ["O", 0.6075, 0.3307, 0.4694], ["O", 0.3685, 0.455, 0.7239], ["Ta", 0.2884, 0.869, 0.7125], ["O", 0.7711, 0.8944, 0.7897], ["O", 0.3941, 0.3114, 0.534], ["O", 0.0551, 0.2812, 0.3626], ["Si", 0.3128, 0.8986, 0.2658], ["O", 0.6427, 0.6151, 0.6505], ["O", 0.7216, 0.8452, 0.3959], ["Ta", 0.7075, 0.61, 0.8174], ["O", 0.3703, 0.4551, 0.8208], ["O", 0.8918, 0.7234, 0.8465], ["O", 0.5102, 0.7005, 0.2606], ["Ta", 0.6962, 0.4806, 0.2822], ["Si", 0.7347, 0.9497, 0.5883], ["Ta", 0.7496, 0.0386, 0.7897], ["O", 0.2207, 0.7008, 0.693], ["Si", 0.2282, 0.87, 0.3696], ["O", 0.6549, 0.9462, 0.6355], ["O", 0.7349, 0.8316, 0.6988], ["Ta", 0.293, 0.7321, 0.4616], ["O", 0.0401, 0.1212, 0.2929], ["Si", 0.9381, 0.4453, 0.5551], ["O", 0.95, 0.7234, 0.4988], ["O", 0.5585, 0.5734, 0.3241], ["Ta", 0.7383, 0.9186, 0.3356], ["O", 0.4359, 0.9066, 0.6678], ["O", 0.9017, 0.4866, 0.5062], ["O", 0.8711, 0.5559, 0.4263], ["O", 0.5159, 0.0159, 0.9174], ["Si", 0.4575, 0.7733, 0.2931], ["O", 0.1545, 0.5333, 0.2778], ["O", 0.2684, 0.2432, 0.335], ["O", 0.6004, 0.316, 0.5615], ["Ta", 0.3975, 0.1676, 0.7296], ["Si", 0.863, 0.8638, 0.405], ["O", 0.8851, 0.762, 0.6667], ["O", 0.8914, 0.1748, 0.7833], ["O", 0.3552, 0.1383, 0.4626], ["O", 0.3666, 0.0931, 0.5658], ["O", 0.4092, 0.2914, 0.7732], ["O", 0.8784, 0.0815, 0.2251], ["O", 0.4229, 0.8278, 0.7467], ["O", 0.9364, 0.9882, 0.3696], ["O", 0.5478, 0.097, 0.5123], ["Ta", 0.6704, 0.461, 0.4238], ["O", 0.4865, 0.6891, 0.6773], ["Si", 0.5371, 0.9459, 0.8738], ["O", 0.3429, 0.0384, 0.6737], ["Ta", 0.9087, 0.6489, 0.7132], ["O", 0.2185, 0.9897, 0.3883], ["Si", 0.2198, 0.059, 0.4375], ["O", 0.8777, 0.7525, 0.3822], ["O", 0.3519, 0.6419, 0.4282], ["O", 0.9916, 0.9364, 0.5443], ["O", 0.1345, 0.9471, 0.4744], ["O", 0.1204, 0.8553, 0.7096], ["Ta", 0.1005, 0.1612, 0.3578], ["Ta", 0.1411, 0.6631, 0.631], ["O", 0.1632, 0.5257, 0.3727], ["O", 0.429, 0.9075, 0.8349], ["O", 0.5784, 0.1386, 0.6162], ["Ta", 0.0358, 0.0617, 0.5922], ["Si", 0.4268, 0.4322, 0.7729], ["Si", 0.9634, 0.6114, 0.4733], ["O", 0.1774, 0.8013, 0.243], ["O", 0.1749, 0.2207, 0.5794], ["O", 0.3758, 0.425, 0.6164], ["O", 0.2262, 0.7897, 0.7819], ["O", 0.878, 0.0619, 0.581], ["O", 0.8185, 0.0843, 0.3145], ["O", 0.8164, 0.3222, 0.5773], ["O", 0.361, 0.545, 0.9127], ["O", 0.9796, 0.6473, 0.7707], ["O", 0.5178, 0.3907, 0.6826], ["Si", 0.3558, 0.7925, 0.7985], ["O", 0.3713, 0.0336, 0.2396], ["Ta", 0.0734, 0.7705, 0.8209], ["O", 0.8137, 0.719, 0.7592], ["O", 0.1536, 0.1393, 0.4205], ["Ta", 0.4323, 0.3924, 0.3417], ["O", 0.6585, 0.5844, 0.4463], ["Si", 0.3104, 0.3472, 0.5662], ["O", 0.5187, 0.3567, 0.2939], ["O", 0.051, 0.4139, 0.5465], ["Ta", 0.0463, 0.425, 0.3255], ["O", 0.1336, 0.9454, 0.8229], ["O", 0.22, 0.5735, 0.6074], ["Si", 0.7553, 0.7593, 0.6515], ["O", 0.9373, 0.479, 0.3409], ["Si", 0.6773, 0.2834, 0.5985], ["O", 0.4382, 0.9058, 0.5727], ["O", 0.7117, 0.3735, 0.6442], ["O", 0.9728, 0.2972, 0.2767], ["O", 0.5776, 0.8864, 0.3219], ["O", 0.0058, 0.5743, 0.5863], ["O", 0.5759, 0.2434, 0.7186], ["O", 0.6082, 0.6436, 0.8598], ["Si", 0.2002, 0.5161, 0.5532], ["O", 0.7546, 0.4978, 0.7192], ["O", 0.3484, 0.6706, 0.8212], ["O", 0.5237, 0.8089, 0.8906], ["O", 0.2322, 0.1467, 0.7101], ["O", 0.0912, 0.749, 0.3579], ["O", 0.7543, 0.828, 0.6028], ["Ta", 0.4018, 0.01, 0.6105], ["O", 0.9011, 0.8907, 0.4593], ["Ta", 0.4808, 0.2176, 0.5127], ["Si", 0.313, 0.5829, 0.3754], ["O", 0.2989, 0.8346, 0.4095], ["O", 0.6963, 0.4709, 0.835], ["O", 0.2525, 0.6361, 0.5191], ["O", 0.6581, 0.591, 0.2428], ["O", 0.9719, 0.9519, 0.7377], ["Si", 0.827, 0.8538, 0.7457], ["Ta", 0.4325, 0.6031, 0.8592], ["O", 0.2268, 0.8326, 0.6176], ["Ta", 0.4681, 0.5173, 0.6685], ["Si", 0.6431, 0.3783, 0.6911], ["O", 0.9923, 0.6014, 0.6729], ["O", 0.1088, 0.6652, 0.4595], ["Si", 0.9318, 0.1508, 0.2749], ["O", 0.7278, 0.4856, 0.3548], ["Ta", 0.9154, 0.6299, 0.3549], ["O", 0.5008, 0.3665, 0.3939], ["Si", 0.5293, 0.9604, 0.5268], ["Ta", 0.0964, 0.0001, 0.6878], ["O", 0.31, 0.9161, 0.3221], ["O", 0.6537, 0.9496, 0.5425], ["O", 0.3451, 0.4742, 0.3672], ["O", 0.3983, 0.8324, 0.2585], ["O", 0.6719, 0.0343, 0.8488], ["O", 0.3699, 0.6891, 0.3352], ["O", 0.8709, 0.6369, 0.294], ["O", 0.3632, 0.0253, 0.7606], ["Ta", 0.5558, 0.8659, 0.6888], ["O", 0.7366, 0.8019, 0.294], ["O", 0.2771, 0.4451, 0.5413], ["O", 0.4484, 0.8616, 0.4852], ["H", 0.8147, 0.0906, 0.2083], ["H", 0.1091, 0.8182, 0.2443], ["H", 0.1294, 0.5145, 0.245], ["H", 0.449, 0.104, 0.2504], ["H", 0.5515, 0.8034, 0.9223], ["H", 0.8913, 0.7047, 0.8797], ["H", 0.5676, 0.1059, 0.9209], ["H", 0.1873, 0.0091, 0.8451]]}, "definitions": "The barrier for holes is the channel's valence edge less the insulator's, and that for electrons is the insulator's conduction edge less the channel's. By our own rule, the glass's valence edge passes over one filled level for every 20 anions, which in oxides usually puts it 0.2 to 0.7 eV under the highest, and with nitrogen can put it further. Its conduction edge passes over up to as many empty levels that are spread over fewer than ten atoms.", "run_times": ["r²SCAN and HSE06 on the channel in our DFT code, 2 runs (3 to 12 atoms): 17 to 235 s each on 16 vCPUs (AMD EPYC, Intel Xeon).", "melt, quench and vibrations of the glass with PET-MAD, 6 runs (104 atoms): 1,718 to 2,191 s each on 4 vCPUs (AMD EPYC).", "r²SCAN relaxation of the glass in our DFT code, 6 runs (104 atoms): 182 to 539 s each on 16 vCPUs (AMD EPYC, Intel Xeon).", "levels of the glass in our DFT code, once with HSE06 and twice with dielectric-dependent PBE0, 6 runs (104 atoms): 229 to 577 s each on 16 vCPUs (AMD EPYC, Intel Xeon).", "melt and quench of the film with PET-MAD, 16 runs (155 atoms): 921 to 2,681 s each on 4 vCPUs (AMD EPYC, Intel Xeon).", "relaxation of the sheet on the film with PET-MAD and D3, 16 runs (191 atoms): 321 to 770 s each on 4 vCPUs (AMD EPYC, Intel Xeon).", "r²SCAN+rVV10 relaxation of the stack in our DFT code, 16 runs (191 atoms): 99 to 500 s each on 16 vCPUs (AMD EPYC, Intel Xeon)."]}